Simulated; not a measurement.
{"formula": "Ti3NiPt2GaAl2", "space_group": "Amm2", "property": "magnetic moments under pressure", "method": {"name": "r²SCAN, from cells of slightly less and more volume with the shape and atoms relaxed, at 0 K", "program": "dft", "known_error": "In our tests of r²SCAN on three strongly magnetic metals, the net moment's fall with pressure was within 12% of the measured one in two of them, but three times too small in YFe₂, and in 29 crystals whose d ln m/d ln V was 1 or more, another meta-GGA found no magnetic order in half, and typically differed by a factor of two in the rest."}, "notes": ["The values leave out spin–orbit coupling."], "caution": "The crystal's structure or ground state is in some doubt; see the notes after the results.", "values": {"log_moment_slope_with_log_volume": -0.29, "hydrostatic_bulk_modulus_GPa": 167}, "structure": {"cell": {"a": 3.058, "b": 12.315, "c": 7.153}, "sites": [["Ti", "2a", 0, 0, 0], ["Ti", "4d", 0, 0.1883, 0.4234], ["Ni", "2a", 0, 0, 0.6128], ["Pt", "4e", 0.5, 0.1693, 0.1129], ["Ga", "2b", 0.5, 0, 0.3463], ["Al", "4e", 0.5, 0.1312, 0.7496]], "relaxed_in": "r²SCAN", "starting_structure": "a calculated one from the Open Quantum Materials Database"}, "ground_state": {"method": "r²SCAN", "program": "dft", "energy_above_hull_meV_per_atom": 13, "magnetic_order": "ferrimagnetic", "kind_of_order_is_decided_in_this_method": false}, "notes_on_the_results": {"notes": ["With 2% less and more volume (steps of 0.02 in ln V), and the shape and atoms relaxed, in the same magnetic order, the pressure changes by +3.47 and −3.19 GPa, which is a bulk modulus of 167 GPa. Each 1% of volume changes a by 0.52%, b by 0.23% and c by 0.25%.", "The integral of the spin density's size, which is 0.18 μB per atom, changes by +0.76% when squeezed and by −0.41% when stretched, so d ln m/d ln V is −0.29. The net moment changes by +0.023 and −0.018 μB per formula unit.", "The remaining notes are on the crystal's structure and ground state.", "The magnetic order is undecided, since the lowest states are too close to rank with confidence. DFT often gives a metal weak moments that the real one lacks, so this one's may not be real."]}, "run_times": {"this_property": ["r²SCAN relaxation in a fixed cell, 7 runs (9 atoms, 660 k-points, spin-polarised): from 45 s (2 steps) to 91 s (4 steps) on 16 vCPUs (AMD EPYC), summing to 7.8 min."]}}